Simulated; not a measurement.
{"formula": "Fe3ZnSb8", "space_group": "P2/m", "property": "magnetic ground state among collinear orders", "method": {"name": "r²SCAN", "program": "dft", "known_error": "On metals of V to Ni other than oxides and halides in our tests, it told rightly whether a magnet has a net moment or is an antiferromagnet in 82 of 96, made strong magnets' net moments 14% too large on average, and gave moments to 13 of 22 that have no magnetic order. Its competing phases and elements may have used any of our builds. Put on one zero, their energies agreed within 0.13 meV per atom in nine of ten, but about one magnetic run in fifty ended in another state."}, "notes": ["The moments are spins alone, and a site's is that within a sphere whose radius is about 0.4 of its atom's shortest bond.", "A label such as Fe1 counts that element's sites, in the structure's order.", "The values with spin–orbit coupling rest on a further run, with no atom moved and the spins started along c. All the others leave it out.", "The polarisation is averaged over about 0.1 eV.", "Moments that are too large can reverse the polarisation's sign, as they do in iron.", "r²SCAN puts the magnetic metals Cr, Fe and Co too low in energy beside many of their compounds, so one that has been made can seem unstable, most of all where that element is among its competing phases.", "In our tests r²SCAN made most magnetic metals' net moments too large, a few by over half. A weak moment can be several times too large, and even a large one may not be real."], "caution": "Some of these results are doubtful; see the notes after them.", "structure": {"cell": {"a": 5.786, "b": 3.441, "c": 13.227, "beta": 90.33}, "sites": [["Fe", "1a", 0, 0, 0], ["Fe", "2n", 0.4904, 0.5, 0.7547], ["Zn", "1c", 0, 0, 0.5], ["Sb", "2m", 0.1946, 0, 0.6918], ["Sb", "2m", 0.2079, 0, 0.1776], ["Sb", "2n", 0.3018, 0.5, 0.9302], ["Sb", "2n", 0.3335, 0.5, 0.4208]], "relaxed_in": "r²SCAN", "starting_structure": "a calculated one, made by putting other elements into a structure from the Materials Project or the Crystallography Open Database and relaxing it with the learned potential PET-OMat"}, "values": {"magnetic_order": "ferrimagnetic", "kind_of_order_is_decided_in_this_method": true, "net_moment_μB_per_formula_unit": 0.71, "magnetisation_T": 0.031, "site_moments_μB": {"Fe1": -2.16, "Fe2": 1.58, "Sb1": -0.04}, "spin_polarisation_at_fermi_level_percent": 0, "with_spin_orbit": {"sizes_of_spin_moments_μB": {"Fe": {"from": 1.59, "to": 2.16}}, "net_spin_moment_μB_per_formula_unit": 0.7}, "without_it_on_the_same_k_points": {"sizes_of_spin_moments_μB": {"Fe": {"from": 1.7, "to": 2.16}}, "net_spin_moment_μB_per_formula_unit": 1.03}, "list_of_orders": [{"order": "the ground state's order (spins opposed in none of the Fe1–Fe1 pairs at 3.42 Å, all of the Fe1–Fe2 pairs at 4.65 Å, all at 4.67 Å and none of the Fe2–Fe2 pairs at 6.78 Å)", "energy_meV_per_magnetic_atom": -19.5}, {"order": "spins opposed in none of the Fe1–Fe1 pairs at 3.42 Å, all of the Fe1–Fe2 pairs at 4.65 Å, all at 4.67 Å and all of the Fe2–Fe2 pairs at 6.78 Å", "energy_meV_per_magnetic_atom": -2.4}, {"order": "spins opposed in none of the Fe1–Fe1 pairs at 3.42 Å, half of the Fe1–Fe2 pairs at 4.65 Å, half at 4.67 Å and all of the Fe2–Fe2 pairs at 6.78 Å", "energy_meV_per_magnetic_atom": -2.4}, {"order": "parallel spins", "energy_meV_per_magnetic_atom": 0}, {"order": "spins opposed in all of the Fe1–Fe1 pairs at 3.42 Å, half of the Fe1–Fe2 pairs at 4.65 Å, half at 4.67 Å and none of the Fe2–Fe2 pairs at 6.78 Å", "energy_meV_per_magnetic_atom": 36}]}, "ground_state": {"method": "r²SCAN", "program": "dft", "energy_above_hull_meV_per_atom": 114}, "notes_on_the_results": {"notes": ["By their coarse meshes of k-points, the list's energies can be several meV off.", "Spins are parallel out to 3.44 Å, and opposed in all of the Fe1–Fe2 pairs at 4.65 Å and in all at 4.70 Å.", "This is the lowest state found from 23 collinear starts. The list's distances and energies, per Fe, are from rougher runs with fewer k-points, on the structure relaxed from parallel spins. With the two compared states relaxed and with the full k-points, this state lies 23 meV per Fe below parallel spins. The list leaves out further states, from −0.9 up.", "Spin–orbit coupling takes the ground state's density of states at the Fermi level from 0.33 to 0.26 per eV per atom."]}}